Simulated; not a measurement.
{"formula": "LaZrSb", "space_group": "P4/nmm", "property": "magnetic ground state among collinear orders", "method": {"name": "r²SCAN+rVV10", "program": "dft", "known_error": "On metals with no moment on V to Ni or in an f shell in our tests, it told rightly whether a magnet has a net moment or is an antiferromagnet in 4 of 7, gave moments to 7 of 18 that have no magnetic order, and made weak magnets' moments several times too large. Its competing phases and elements may have used any of our builds. Put on one zero, their energies agreed within 0.13 meV per atom in nine of ten, but about one magnetic run in fifty ended in another state."}, "notes": ["The moments are spins alone, and a site's is that within a sphere whose radius is about 0.4 of its atom's shortest bond.", "The values with spin–orbit coupling rest on a further run, with no atom moved and the spins started along c. All the others leave it out.", "r²SCAN+rVV10 can give a metal moments that are too large, or that the real one lacks, and can choose the wrong order."], "caution": "Some of these results are doubtful; see the notes after them.", "structure": {"origin_choice": 2, "cell": {"a": 4.394, "c": 8.727}, "sites": [["La", "2c", 0.25, 0.25, 0.3567], ["Zr", "2a", 0.75, 0.25, 0], ["Sb", "2c", 0.25, 0.25, 0.7601]], "relaxed_in": "r²SCAN+rVV10", "starting_structure": "a calculated one from the Alexandria database"}, "values": {"magnetic_order": "ferromagnetic", "kind_of_order_is_decided_in_this_method": false, "net_moment_μB_per_formula_unit": 0.65, "magnetisation_T": 0.09, "site_moments_μB": {"La": 0.22, "Zr": 0.03}, "spin_polarisation_at_fermi_level_percent": -4, "with_spin_orbit": {"sizes_of_spin_moments_μB": {"La": 0.22}, "net_spin_moment_μB_per_formula_unit": 0.64}, "without_it_on_the_same_k_points": {"sizes_of_spin_moments_μB": {"La": 0.22}, "net_spin_moment_μB_per_formula_unit": 0.64}, "list_of_orders": [{"order": "parallel spins", "energy_meV_per_magnetic_atom": 0}, {"order": "spins opposed in all of the La–La pairs at 6.96 Å", "energy_meV_per_magnetic_atom": 7.3}, {"order": "no moments", "energy_meV_per_magnetic_atom": 62}]}, "ground_state": {"method": "r²SCAN+rVV10", "program": "dft", "energy_above_hull_meV_per_atom": 34}, "notes_on_the_results": {"notes": ["By their coarse meshes of k-points, the list's energies can be several meV off.", "The polarisation is averaged over about 0.1 eV, and is negative since it favours the minority spin.", "The magnetic order is undecided, since the lowest states are too close to rank with confidence. One of them has opposed spins and no net moment, and the values are for another.", "This is the lowest state found from eight collinear starts. The list's distances and energies, per La, are from rougher runs with fewer k-points, on the structure relaxed from parallel spins. With the two compared states relaxed and with the full k-points, the best other state lies 2.3 meV per La higher."]}}